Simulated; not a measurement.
{"formula": "CoAgZn6", "space_group": "P4/mmm", "property": "Bader charges", "method": {"name": "r²SCAN, with Bader's analysis of the density", "program": "our DFT code", "known_error": "In our tests on over 100 crystals, our DFT code's and VASP's mean charges of an element differed by 0.01 e in the median, and by about 0.3 e at most, in perchlorates, where our DFT code's match a calculation with all the electrons."}, "notes": ["A Bader charge is not an oxidation state: in a salt it's usually smaller, and in an alloy it also counts how the atoms share the space.", "Our own script averages the atoms' charges, and gives any maximum of the density on a bond between two like atoms of a non-metal or metalloid to those atoms.", "Electrons between the atoms, as in an electride, count as an atom's unless the density has a maximum there.", "The remaining notes are on the crystal's structure and ground state.", "r²SCAN puts the magnetic metals Cr, Fe and Co too low in energy beside many of their compounds, so one that has been made can seem unstable, most of all where that element is among its competing phases.", "r²SCAN can give a metal moments that are too large, or that the real one lacks, and can choose the wrong order."], "structure": {"cell": {"a": 3.747, "c": 7.844}, "sites": [["Co", "1a", 0, 0, 0], ["Ag", "1b", 0, 0, 0.5], ["Zn", "1c", 0.5, 0.5, 0], ["Zn", "1d", 0.5, 0.5, 0.5], ["Zn", "4i", 0, 0.5, 0.2368]], "relaxed_in": "r²SCAN", "starting_structure": "a calculated one from the Alexandria database"}, "values": {"mean_charges_e": {"Co": -0.13, "Ag": -0.36, "Zn": 0.08}, "mean_basin_volumes_Å3": {"Co": 13.3, "Ag": 17.3, "Zn": 13.2}}, "ground_state": {"method": "r²SCAN", "program": "our DFT code", "energy_above_hull_meV_per_atom": 60, "magnetic_order": "ferromagnetic"}, "run_times": {"this_property": ["Our DFT code, r²SCAN single point with Bader charges (8 atoms, 784 k-points, spin-polarised): 2.3 min on 16 vCPUs (Intel Xeon)."]}}